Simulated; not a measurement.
{"formula": "Ba8AgIn2", "space_group": "C2/m", "property": "relaxed structure and formation energy", "method": {"name": "r²SCAN", "program": "dft", "known_error": "On alloys and other crystals with few anions or none in our tests, it missed measured formation enthalpies by 0.05 eV per atom and volumes by 1.5% on average. Its competing phases and elements may have used any of our builds. Put on one zero, their energies agreed within 0.13 meV per atom in nine of ten, but about one magnetic run in fifty ended in another state."}, "notes": ["A learned potential took the relaxation's first steps, and DFT finished it. No distortion of lower symmetry was looked for, except any that an order of spins or orbitals brings, so the crystal may be unstable against one.", "The hull is built from a list of measured and predicted phases of these elements, in the same method. Most of those were relaxed by a learned potential and then loosely by DFT, which in a few left the potential's cell as it was.", "In our tests the cohesive energies of 22 transition metals missed by 0.4 eV per atom on average, and a compound carries its elements' errors in proportion.", "The states at the Fermi level are averaged over about 0.1 eV.", "A label such as Ba1 counts that element's sites, in the structure's order.", "The formation energy is relative to bcc Ba, fcc Ag and tetragonal In.", "Our list of phases has no other structure of this formula, so none was compared."], "caution": "Some of these results are doubtful; see the notes after them.", "structure": {"cell": {"a": 21.34, "b": 6.003, "c": 8.318, "beta": 107.3}, "sites": [["Ba", "4i", 0.0997, 0, 0.438], ["Ba", "4i", 0.1613, 0, 0.9597], ["Ba", "4i", 0.2935, 0, 0.7006], ["Ba", "4i", 0.4705, 0, 0.2068], ["Ag", "2a", 0, 0, 0], ["In", "4i", 0.3155, 0, 0.2943]], "relaxed_in": "r²SCAN", "before_relaxation": {"source": "a calculated one from the Alexandria database", "space_group": "C2/m", "cell": {"a": 21.497, "b": 6.011, "c": 8.321, "beta": 107.14}, "sites": [["Ba", "4i", 0.0981, 0, 0.4351], ["Ba", "4i", 0.1615, 0, 0.9591], ["Ba", "4i", 0.2931, 0, 0.6985], ["Ba", "4i", 0.4697, 0, 0.208], ["Ag", "2a", 0, 0, 0], ["In", "4i", 0.3152, 0, 0.292]]}}, "values": {"formation_energy_eV_per_atom": -0.292, "energy_above_hull_meV_per_atom": 16, "cohesive_energy_eV_per_atom": 2.47, "band_gap_eV": 0.0, "states_at_fermi_level_per_eV_per_atom": 0.66, "unenhanced_sommerfeld_coefficient_mJ_per_K2_per_mol_of_atoms": 1.55, "density_g_per_cm3": 4.69, "volume_Å3_per_atom": 46.24, "magnetic_order": "antiferromagnetic", "kind_of_order_is_decided_in_this_method": true, "net_moment_μB_per_formula_unit": 0.0, "dimensions_of_bonding": 3, "is_polar": false, "nearest_neighbours_Å": {"Ba–In": 3.55, "Ba–Ag": 3.56}, "neighbours": {"Ba1": "1 Ag at 3.63 Å, 2 In at 3.85 Å and 10 Ba at 4.06 to 4.76 Å", "Ba2": "1 Ag at 3.56 Å, 3 In (1 at 3.62 and 2 at 3.79 Å) and 7 Ba at 4.03 to 4.54 Å", "Ba3": "3 In (1 at 3.55 and 2 at 3.81 Å) and 6 Ba at 4.03 to 4.13 Å", "Ba4": "1 In at 3.59 Å, 2 Ag at 3.61 Å and 10 Ba (5 at 4.00 to 4.14 and 5 at 4.66 to 4.86 Å)", "Ag": "8 Ba (2 at 3.56, 4 at 3.61 and 2 at 3.63 Å) [cube]", "In": "9 Ba at 3.55 to 3.85 Å"}, "energy_above_that_mixture_meV_per_atom": 16}, "notes_on_the_results": {"notes": ["The relaxed crystal is itself among the listed phases, one from Alexandria.", "Only some starts reach its moments, and DFT often gives such a metal moments that the real one lacks, so this one's may not be real."]}, "run_times": {"relaxation_and_ground_state": ["The learned potential PET-MAD, first guess at the structure, which DFT may not use (11 atoms): 13 s on 4 vCPUs (AMD EPYC).", "r²SCAN single point (11 atoms, 24 k-points, spin-polarised): 39 s on 4 vCPUs (AMD EPYC).", "r²SCAN single point, 9 runs (light settings): from 7 s (11 atoms, 120 k-points) to 64 s (22 atoms, 60 k-points, spin-polarised) on 16 vCPUs (AMD EPYC), summing to 4.7 min.", "r²SCAN relaxation, 5 runs (11 atoms): from 18 s (200 k-points, 2 steps) to 2.4 min (200 k-points, spin-polarised, 5 steps) on 16 vCPUs (AMD EPYC), summing to 4.8 min.", "r²SCAN single point with band energies (11 atoms, 200 k-points, bands at 156 k-points, spin-polarised): 2.0 min on 16 vCPUs (AMD EPYC).", "Together these used 3.1 vCPU-hours."]}}